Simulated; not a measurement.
{"formula": "C6H4N4O2Zn", "space_group": "P2_12_12_1", "property": "band gap", "method": {"name": "HSE06, without phonons or spin–orbit coupling, but for the values that name the coupling", "program": "dft", "known_error": "In our tests on crystals other than halides to which it gave 4 to 6 eV, HSE06 missed 14 measured band gaps by 0.4 eV on average, nearly always too narrow, and 28 edges of absorption by as much, either way."}, "notes": ["HSE06's band edges were sought on its k-mesh, at points where the ground state's bands lie at or near their edges, and where its own levels pointed to a narrower gap. So a place that symmetry doesn't fix is usually taken from those bands, and is only rough.", "Coordinates of k are in the reciprocal axes of the conventional cell.", "The remaining notes are on the crystal's structure and ground state.", "r²SCAN makes azides too stable beside N₂. So an azide can seem stable though the real one would release energy by giving off N₂."], "caution": "The crystal's structure or ground state is in some doubt; see the notes after the results.", "structure": {"cell": {"a": 5.832, "b": 10.124, "c": 12.516}, "sites": [["Zn", "4a", 0.194, 0.1732, 0.012], ["C", "4a", 0.0279, 0.5434, 0.0147], ["C", "4a", 0.0579, 0.6461, 0.6872], ["C", "4a", 0.0556, 0.6113, 0.8037], ["C", "4a", 0.0985, 0.0177, 0.659], ["C", "4a", 0.1876, 0.6372, 0.9838], ["C", "4a", 0.2033, 0.671, 0.8765], ["O", "4a", 0.0882, 0.0889, 0.8713], ["O", "4a", 0.201, 0.7311, 0.6574], ["N", "4a", 0.1266, 0.6889, 0.4275], ["N", "4a", 0.1111, 0.9837, 0.5559], ["N", "4a", 0.1512, 0.6777, 0.3321], ["N", "4a", 0.1788, 0.6652, 0.2423], ["H", "4a", 0.0106, 0.513, 0.0973], ["H", "4a", 0.2116, 0.9671, 0.714], ["H", "4a", 0.1723, 0.2575, 0.3484], ["H", "4a", 0.2021, 0.3191, 0.5436]], "relaxed_in": "r²SCAN+rVV10", "starting_structure": "a measured one from the Crystallography Open Database"}, "values": {"band_gap_eV": 4.29, "gap_type": "indirect, but nearly direct", "valence_top_at": "Γ", "conduction_bottom_at": "near k = (0.33, 0, 0)", "least_direct_gap_eV": 4.32, "least_direct_gap_at": "Γ", "band_gap_with_spin_orbit_eV": 4.29}, "ground_state": {"method": "r²SCAN+rVV10", "program": "dft", "energy_above_hull_meV_per_atom": 269, "band_gap_eV": 3.33, "magnetic_order": "none"}, "notes_on_the_results": {"notes": ["Spin–orbit coupling doesn't change the gap in r²SCAN on this structure, and so is taken not to change HSE06's.", "The remaining notes are on the crystal's structure and ground state.", "Its volume ends 7% smaller than in the measured structure from which it began."]}, "run_times": {"this_property": ["HSE06 single point with band energies (68 atoms, 8 k-points, bands at 5 k-points): 41 s on 32 vCPUs (AMD EPYC).", "r²SCAN single point, 2 runs (68 atoms): 12 s (16 k-points) and 22 s (60 k-points) on 16 vCPUs (AMD EPYC).", "r²SCAN single point with band energies, 2 runs (68 atoms, 16 k-points): 17 s (bands at 12 k-points) and 32 s (bands at 41 k-points) on 16 vCPUs (AMD EPYC).", "r²SCAN+SOC single point with band energies (68 atoms, 16 k-points, with a search for the band edges over many further k-points): 4.6 min on 16 vCPUs (AMD EPYC).", "Together these used 2.0 vCPU-hours.", "Of these, the runs added for a study of the band edges with spin–orbit coupling (methods run: r²SCAN, r²SCAN+SOC) used 95 vCPU-minutes.", "A calculation may also rest on runs that weren't added for it."]}}